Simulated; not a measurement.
{"formula": "LiCuPdF6", "space_group": "Pc", "property": "relaxed structure and formation energy", "method": {"name": "r²SCAN+U (U = 3 eV on Cu)", "program": "dft", "known_error": "On oxides, oxysalts and halides of mono- and divalent Cu in our tests, each left out of the fit of its elements' energies, it missed measured formation enthalpies by 0.02 eV per atom on average. Its competing phases and elements may have used any of our builds. Put on one zero, their energies agreed within 0.13 meV per atom in nine of ten, but about one magnetic run in fifty ended in another state."}, "notes": ["A learned potential took the relaxation's first steps, and DFT finished it. No distortion of lower symmetry was looked for, except any that an order of spins or orbitals brings, so the crystal may be unstable against one.", "The hull is built from a list of measured and predicted phases of these elements, in the same method. Most of those were relaxed by a learned potential and then loosely by DFT, which in a few left the potential's cell as it was.", "The energies of the metals with a U, and of O₂, F₂ and Cl₂, each have a shift that is fitted to measured formation enthalpies.", "A label such as F1 counts that element's sites, in the structure's order.", "The formation energy is relative to bcc Li, Cu's fitted energy, fcc Pd (ferromagnetic in r²SCAN, unlike the real metal; the moments lower that metal by about 10 meV per Pd atom) and F₂'s fitted energy.", "Our list of phases has no other structure of this formula, so none was compared.", "Its gap is called direct or indirect in the zone of the magnetic cell, which is twice as large as the crystal's primitive cell and folds its bands.", "r²SCAN+U can choose the wrong magnetic order, or give one to a crystal that really has none.", "Where Cu is beyond divalent, the gap and the moments can be false: r²SCAN with a U gave both to LaCuO₃, whose films are paramagnetic metals (Wang et al., arXiv:2504.07369, 2025).", "With a U, an order of the d orbitals can distort a crystal far more than it really does."], "caution": "Some of these results are doubtful; see the notes after them.", "values": {"formation_energy_eV_per_atom": -2.0, "energy_above_hull_meV_per_atom": 19, "band_gap_eV": 1.3, "gap_is_direct": false, "least_direct_gap_eV": 1.33, "density_g_per_cm3": 4.73, "volume_Å3_per_atom": 11.35, "magnetic_order": "antiferromagnetic", "kind_of_order_is_decided_in_this_method": true, "net_moment_μB_per_formula_unit": 0.0, "dimensions_of_bonding": 3, "is_polar": true, "nearest_neighbours_Å": {"Cu–F": 1.9, "Li–F": 1.93, "Pd–F": 1.93}, "neighbours": {"Li": "6 F at 1.93 to 2.17 Å [LiF₆ octahedron, uneven bonds, angles 78 to 103°]", "Cu": "6 F (4 at 1.90 to 1.96 and 2 at 2.20 to 2.25 Å) [CuF₆ octahedron, uneven bonds, angles 77 to 103°]", "Pd": "6 F at 1.93 to 2.19 Å [PdF₆ octahedron, uneven bonds, angles 79 to 102°]", "F1, F2 and F3": "1 Cu at 1.90 to 1.96 Å, 1 Li at 1.93 to 2.12 Å and 1 Pd at 1.98 to 2.19 Å", "F4": "1 Cu at 1.95 Å, 1 Pd at 1.99 Å and 1 Li at 2.17 Å", "F5 and F6": "1 Pd at 1.93 to 1.94 Å, 1 Li at 1.96 to 2.02 Å and 1 Cu at 2.20 to 2.25 Å"}, "shortest_distances_of_other_pairs_Å": {"Li–Pd": 3.21, "Cu–Pd": 3.22, "Li–Cu": 3.24}, "lowest_mixture_of_other_formulas": [{"formula": "Li2PdF6", "space_group": "P4_2/mnm", "share_of_atoms": 0.5, "formation_energy_eV_per_atom": -2.31, "structure_is_from": "the Materials Project"}, {"formula": "CuF2", "space_group": "P2_1/c", "share_of_atoms": 0.333, "formation_energy_eV_per_atom": -1.878, "structure_is_from": "the Materials Project"}, {"formula": "PdF2", "space_group": "Pa-3", "share_of_atoms": 0.167, "formation_energy_eV_per_atom": -1.426, "structure_is_from": "the Materials Project"}], "energy_above_that_mixture_meV_per_atom": 19}, "structure": {"cell": {"a": 4.606, "b": 4.599, "c": 10.392, "beta": 111.86}, "sites": [["Li", "2a", 0, 0.2457, 0], ["Cu", "2a", 0.3189, 0.245, 0.3351], ["Pd", "2a", 0.6553, 0.2595, 0.6682], ["F", "2a", 0.0379, 0.458, 0.8399], ["F", "2a", 0.2814, 0.0586, 0.4924], ["F", "2a", 0.3614, 0.4296, 0.1728], ["F", "2a", 0.6105, 0.0589, 0.83], ["F", "2a", 0.7091, 0.454, 0.5124], ["F", "2a", 0.9426, 0.0404, 0.1602]], "relaxed_in": "r²SCAN+U (U = 3 eV on Cu)", "before_relaxation": {"source": "a calculated one from the Alexandria database", "space_group": "P4_2nm", "cell": {"a": 4.788, "c": 9.45}, "sites": [["Li", "2a", 0, 0, 0], ["Cu", "2a", 0, 0, 0.3282], ["Pd", "2a", 0, 0, 0.6659], ["F", "4c", 0.1918, 0.1918, 0.4983], ["F", "4c", 0.1964, 0.1964, 0.1709], ["F", "4c", 0.1995, 0.1995, 0.8263]]}}, "notes_on_the_results": {"notes": ["The crystal's relaxation began in space group P4_2nm with 18 atoms in the primitive cell, and didn't keep that symmetry.", "Through its 6 F, Li shares edges with 1 Cu and 1 Pd, and corners with 4 Cu and 4 Pd. Through its 6 F, Cu shares edges with 1 Li and 1 Pd, and corners with 4 Li and 4 Pd. Through its 6 F, Pd shares edges with 1 Li and 1 Cu, and corners with 4 Li and 4 Cu.", "The PdF₂ in the mixture lies 2 meV per atom below its usual form, which is in space group P4_2/mnm (COD 2310524).", "Against the structure on which the magnetic orders were first compared, the lowest one's relaxation strains the crystal by up to 4.0% and shifts atoms by up to 0.11 Å.", "Occupations of the d shells' natural orbitals, out of 1 for each spin, with U = 3 eV on Cu: Cu, majority 1.00, 0.99 × 4 and minority 1.00, 0.99 × 3, 0.21.", "The electrons with a U may settle in several states, and this is the lowest that a search found in this cell. The orbitals with a U have less symmetry than the starting structure, and the atoms were free to follow.", "The crystal has moments on Pd, which has no U, and in our tests on such compounds the gap in r²SCAN+U was typically a third of HSE06's."]}, "run_times": {"relaxation_and_ground_state": ["The learned potential PET-MAD, first guess at the structure, which DFT may not use (18 atoms): 16 s on 4 vCPUs (AMD EPYC).", "r²SCAN+U single point (18 atoms, 75 k-points, spin-polarised): 2.5 min on 4 vCPUs (Intel Xeon).", "r²SCAN+U relaxation, 10 runs: from 23 s (18 atoms, 100 k-points, 8 steps) to 1.8 min (36 atoms, 60 k-points, spin-polarised, 11 steps) on 16 vCPUs (Intel Xeon), summing to 9.2 min.", "r²SCAN+U single point, 16 runs: from 14 s (18 atoms, 50 k-points) to 73 s (36 atoms, 32 k-points, spin-polarised, light settings) on 4 vCPUs, summing to 10 min.", "r²SCAN+U single point, 14 runs (spin-polarised): from 11 s (36 atoms, 75 k-points, light settings) to 82 s (36 atoms, 96 k-points) on 16 vCPUs, summing to 8.1 min.", "r²SCAN+U search for the lowest filling of the orbitals (36 atoms, 8 k-points, spin-polarised, light settings): 2.5 min on 4 vCPUs (AMD EPYC).", "r²SCAN+U single point with band energies, 2 runs (36 atoms, 128 k-points, spin-polarised): 92 s (bands at 31 k-points) and 2.6 min (bands at 64 k-points) on 16 vCPUs (Intel Xeon).", "Together these used 6.8 vCPU-hours."]}}